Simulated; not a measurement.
{"formula": "LiAg2ScF6", "space_group": "P2_1/c", "property": "electric field gradients and quadrupole couplings", "method": {"name": "r²SCAN", "program": "dft", "known_error": "In our tests on 74 crystals, 83 quadrupole couplings of various elements lay typically 10% from the measured ones, and within 25% four times in five, though small ones can be far off."}, "notes": ["The gradients are for atoms at rest. Vzz is the tensor's principal value of largest size. A coupling is the size of eQVzz/h, for the isotope's tabulated quadrupole moment Q (Stone, IAEA, INDC(NDS)-0833, 2021). A site's number counts its element's sites in the structure's order.", "The remaining notes are on the crystal's structure and ground state.", "r²SCAN puts Cu's and Ag's filled d levels too high, so such a compound's gap is typically 1 to 2 eV too narrow, and can close."], "caution": "Some of these results are doubtful; see the notes after them.", "structure": {"cell": {"a": 5.58, "b": 5.622, "c": 9.65, "beta": 125.07}, "sites": [["Li", "2a", 0, 0, 0], ["Ag", "4e", 0.2414, 0.0317, 0.7499], ["Sc", "2d", 0.5, 0, 0.5], ["F", "4e", 0.1757, 0.214, 0.4607], ["F", "4e", 0.2461, 0.7153, 0.4585], ["F", "4e", 0.3287, 0.0164, 0.2505]], "relaxed_in": "r²SCAN", "starting_structure": "a calculated one from the Alexandria database"}, "values": {"sites": {"Li": {"Vzz_1e21_V_per_m2": 0.009, "asymmetry": 0.77, "isotope": "7Li", "quadrupole_coupling_size_MHz": 0.009, "highest_NQR_line_MHz": 0.005}, "Ag": {"Vzz_1e21_V_per_m2": -2.93, "asymmetry": 0.6}, "Sc": {"Vzz_1e21_V_per_m2": 0.26, "asymmetry": 0.88, "Vzz_axis": "at 44° to its shortest bond (to F)", "isotope": "45Sc", "quadrupole_coupling_size_MHz": 1.37, "highest_NQR_line_MHz": 0.27}, "F1": {"Vzz_1e21_V_per_m2": 0.96, "asymmetry": 0.69}, "F2": {"Vzz_1e21_V_per_m2": 1.21, "asymmetry": 0.7}, "F3": {"Vzz_1e21_V_per_m2": -1.51, "asymmetry": 0.46}}}, "ground_state": {"method": "r²SCAN", "program": "dft", "energy_above_hull_meV_per_atom": 5, "magnetic_order": "none"}, "notes_on_the_results": {"notes": ["Where the asymmetry is near 1, Vzz's sign and axis say little."]}, "run_times": {"this_property": ["r²SCAN single point with electric field gradients (20 atoms, 150 k-points): 8 s on 16 vCPUs (Intel Xeon)."]}}